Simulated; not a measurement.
{"material": "amorphous SiO₂/largely crystalline HfO₂ with an oxide layer of 75% Pb and 25% Sr", "family": "dipole layers between amorphous silica and largely crystalline hafnia", "design": {"dopant": "Pb", "codopant": "Sr", "share": 25}, "added_cations_1e14_per_cm2": {"Pb": 5.44, "Sr": 1.81}, "method": "Learned potentials made this structure. NEP89 quenched the two films, and PET-MAD relaxed them, and then, with every mass set to 25 u, melted the middle of the stack at 5000 K, held it at 3200 K for 4.5 ps, cooled it to 1400 K in 9 ps and then to 100 K, and relaxed it. r²SCAN at 500 eV (PAW, Γ point, dipole correction) then relaxed it for up to 12 steps, towards 0.12 eV/Å. Atoms tagged 0 stayed where the potentials put them, and those tagged 2 moved as one body. The undoped stacks' and crystalline oxides' values were calculated beforehand in the DFT code, with the same PAW files. A threshold shift is the vacuum step of a blank, which is the same stack with a layer of HfO₂, less this stack's.", "check_against_measurements": "This method missed its check: for six elements, differences between mean shifts were 0.32 V off, where 0.25 was allowed and predicting no change gives 0.44. That supports a large change's direction, and not its size. The other quantities are unchecked. No measured shift was compared for Pb. Measured with Sr alone, in other stacks: the most negative of five caps of unknown dose (Kirsch et al., Applied Physics Letters, 2008), whose shifts were 0.25 to 0.6 V in size (Sivasubramani et al., VLSI Symposium 2007).", "limits": "There is no silicon channel, gate metal or fixed charge, and the layer was put at the interface by hand. The potentials have no explicit long-range electrostatics. PET-MAD's energies favour large dipoles more than r²SCAN's do, so it probably exaggerates differences between layers. The slab's free faces can set its gap. The melt's height is fixed by an assumed volume for each oxide, which the added thickness mostly repeats.", "note": "This is one small glass. Its step scatters from glass to glass by 0.6 to 1.2 V, depending on the layer, so only the mean of many is a prediction. A state's shares are as the DFT code divides it among the atoms, and another division would give other shares.", "zero_of_the_shifts": "The blank only adds HfO₂ to HfO₂, which should shift nothing, yet its vacuum step lies 0.26 ± 0.05 V from that of the stack with no layer, for an unknown cause. So the zero of these shifts is unsure by about that much, and those from the blank were mostly more negative than the measured ones.", "threshold_shift_of_all_cells_V": {"mean": -1.01, "standard_error": 0.082, "cells": 128, "mean_from_the_stack_with_no_layer": -0.745}, "r2SCAN": {"vacuum_step_hafnia_less_silica_eV": -1.87, "slab_gap_eV": 2.979, "highest_filled_state_shares": {"O": 0.77, "Si": 0.03, "Hf": 0.01, "Pb": 0.2, "Sr": 0.0}, "lowest_empty_state_shares": {"O": 0.35, "Si": 0.01, "Hf": 0.04, "Pb": 0.6, "Sr": 0.01}, "threshold_shift_V": 0.262, "largest_force_left_eV_per_angstrom": 0.065, "dopants": {"Pb": {"effective_coordination_number": 3.19, "oxygen_bond_angstrom": 2.326, "share_of_its_oxygens_on_Si": 0.53, "share_of_its_oxygens_on_Hf": 0.47}, "Sr": {"effective_coordination_number": 4.58, "oxygen_bond_angstrom": 2.481, "share_of_its_oxygens_on_Si": 0.3, "share_of_its_oxygens_on_Hf": 0.7}}, "Si_O_Si_bridges": 45, "oxygens_on_one_Si": 7, "O_O_bonds": 0}, "structure_from_the_learned_potentials": {"cell_angstrom": [10.5, 10.5, 30.0], "elements": "O O O Si O Si O Si O O O Si Si O Si O Si O O Si O O O Si Si O O O Si Si O Si O Si O Si O Si O Si O O Si O Si O O O O Si O O O O O O O O O O Si O Si O Si O O O O O Si O Hf Hf O Hf O O O O O O Hf O Hf Hf O Hf O Hf O O O O O Hf Hf Hf O O Hf O Hf O O O O Hf Hf O O O Hf O O O Hf O O Hf O O O Hf O O O O O O Hf O Hf O O O Hf O O Hf O O Hf O O Pb O O O O Pb Pb Pb Sr O Pb Pb O O Sr", "tags": "1110100110100011111010010000001110010101011001001011010100111100100011102221121221221211112211121112121211212121221211222122212121112122121212211111111111111111", "positions_angstrom": [[2.524, 5.836, 10.185], [5.043, 2.031, 12.339], [4.608, 0.434, 10.117], [3.048, 6.274, 8.728], [5.821, 5.944, 10.126], [3.704, 4.766, 6.263], [3.866, 1.414, 7.774], [4.851, 0.59, 11.717], [1.228, 6.852, 14.662], [5.513, 8.206, 5.648], [8.979, 4.813, 13.845], [8.765, 9.824, 6.581], [5.03, 0.634, 8.59], [2.208, 0.648, 5.824], [2.301, 9.546, 11.751], [6.048, 10.049, 12.169], [5.649, 7.292, 9.234], [8.219, 8.609, 11.701], [8.432, 1.555, 10.13], [8.962, 6.721, 6.772], [2.274, 8.127, 12.563], [8.94, 5.704, 8.052], [10.147, 10.12, 5.737], [1.118, 8.184, 13.774], [7.987, 1.631, 8.568], [7.657, 6.452, 5.802], [0.04, 3.918, 9.209], [5.44, 9.821, 7.699], [5.764, 9.775, 6.092], [8.961, 4.293, 8.848], [3.495, 10.43, 12.374], [6.627, 8.655, 11.586], [0.912, 1.304, 9.501], [3.611, 1.467, 6.173], [2.461, 5.691, 5.66], [5.675, 5.818, 11.722], [8.666, 0.412, 7.771], [8.902, 1.858, 11.639], [1.766, 6.825, 7.907], [0.917, 10.162, 9.417], [6.324, 6.992, 7.846], [8.343, 4.502, 10.304], [2.707, 4.726, 11.348], [6.371, 1.542, 8.64], [6.106, 6.777, 6.24], [9.099, 0.417, 12.385], [8.414, 3.063, 7.918], [5.112, 5.533, 5.837], [2.234, 9.484, 10.137], [1.471, 6.856, 6.298], [6.276, 8.548, 10.003], [10.13, 9.49, 10.202], [4.819, 0.511, 5.496], [1.805, 4.912, 12.658], [8.879, 8.308, 7.177], [4.241, 5.034, 11.961], [3.632, 4.993, 7.884], [3.628, 3.132, 5.851], [1.41, 9.492, 14.703], [10.355, 2.646, 11.518], [9.685, 9.466, 11.82], [5.82, 7.376, 12.287], [1.202, 9.896, 6.243], [1.726, 8.403, 5.763], [7.603, 4.015, 13.508], [1.096, 9.805, 7.847], [4.09, 7.516, 8.927], [7.354, 10.024, 5.764], [7.968, 2.668, 12.651], [2.262, 3.314, 10.626], [0.784, 2.787, 10.15], [10.402, 6.494, 6.03], [4.062, 9.357, 24.07], [9.319, 9.352, 24.082], [5.209, 0.604, 24.504], [2.713, 9.387, 20.41], [1.669, 4.098, 20.77], [0.283, 2.352, 22.685], [3.492, 3.559, 15.322], [5.534, 5.856, 22.684], [5.205, 4.107, 24.499], [1.649, 7.586, 20.866], [4.058, 5.854, 24.069], [8.065, 2.352, 22.499], [5.654, 0.774, 18.871], [1.4, 0.604, 22.967], [6.913, 4.113, 20.83], [0.389, 7.48, 18.856], [1.691, 5.883, 18.869], [8.323, 5.838, 20.311], [0.286, 9.354, 22.686], [8.06, 5.856, 22.498], [1.707, 0.631, 20.908], [9.494, 2.651, 18.631], [4.176, 4.016, 20.685], [1.395, 7.603, 22.963], [5.589, 4.107, 19.275], [2.944, 2.3, 20.362], [6.916, 5.746, 18.827], [2.769, 0.609, 24.442], [2.628, 2.868, 16.975], [10.462, 7.598, 24.497], [3.004, 5.876, 20.352], [5.204, 7.604, 24.5], [4.406, 5.715, 18.823], [9.263, 0.441, 20.047], [8.023, 0.604, 24.46], [5.638, 7.376, 18.951], [4.059, 2.354, 24.071], [9.644, 5.709, 18.703], [2.808, 5.851, 22.48], [1.643, 2.334, 18.857], [1.396, 4.102, 22.964], [2.814, 9.365, 22.482], [1.014, 4.028, 17.012], [5.54, 9.357, 22.69], [8.333, 2.353, 20.286], [6.81, 2.423, 18.854], [2.765, 4.105, 24.438], [9.317, 2.35, 24.081], [0.28, 5.851, 22.681], [6.859, 7.557, 20.787], [8.02, 7.605, 24.455], [6.65, 4.105, 22.981], [10.462, 4.101, 24.499], [6.814, 0.631, 20.805], [2.812, 2.352, 22.481], [4.059, 0.465, 19.998], [2.766, 7.606, 24.432], [2.076, 1.143, 16.33], [8.051, 9.397, 20.425], [9.321, 7.822, 20.133], [9.314, 5.85, 24.08], [4.103, 7.859, 20.14], [8.019, 4.103, 24.455], [8.069, 9.362, 22.499], [0.367, 4.1, 19.076], [10.466, 0.601, 24.502], [5.148, 0.236, 17.046], [6.654, 0.605, 22.984], [1.71, 9.175, 18.709], [5.539, 2.354, 22.691], [6.649, 7.605, 22.982], [6.776, 9.393, 18.77], [6.783, 5.01, 12.507], [9.719, 5.591, 11.786], [5.142, 7.908, 17.095], [0.932, 10.332, 12.148], [6.703, 3.652, 14.779], [4.23, 2.647, 18.473], [0.047, 0.703, 18.087], [6.62, 9.268, 16.33], [5.205, 2.081, 14.586], [2.907, 9.339, 16.582], [10.324, 7.868, 17.113], [3.216, 5.626, 14.288], [0.966, 1.088, 14.068], [10.201, 8.335, 12.962], [9.424, 4.104, 20.659], [10.015, 5.738, 15.953]]}, "structure_after_r2SCAN": {"cell_angstrom": [10.5, 10.5, 30.0], "elements": "O O O Si O Si O Si O O O Si Si O Si O Si O O Si O O O Si Si O O O Si Si O Si O Si O Si O Si O Si O O Si O Si O O O O Si O O O O O O O O O O Si O Si O Si O O O O O Si O Hf Hf O Hf O O O O O O Hf O Hf Hf O Hf O Hf O O O O O Hf Hf Hf O O Hf O Hf O O O O Hf Hf O O O Hf O O O Hf O O Hf O O O Hf O O O O O O Hf O Hf O O O Hf O O Hf O O Hf O O Pb O O O O Pb Pb Pb Sr O Pb Pb O O Sr", "tags": "1110100110100011111010010000001110010101011001001011010100111100100011102221121221221211112211121112121211212121221211222122212121112122121212211111111111111111", "positions_angstrom": [[2.5, 5.856, 10.18], [5.04, 2.041, 12.367], [4.603, 0.462, 10.123], [3.048, 6.274, 8.728], [5.796, 5.945, 10.126], [3.704, 4.766, 6.263], [3.866, 1.414, 7.774], [4.839, 0.608, 11.725], [1.093, 6.934, 14.727], [5.513, 8.206, 5.648], [8.919, 4.846, 13.746], [8.765, 9.824, 6.581], [5.03, 0.634, 8.59], [2.208, 0.648, 5.824], [2.277, 9.583, 11.785], [6.026, 10.05, 12.163], [5.643, 7.289, 9.228], [8.195, 8.625, 11.638], [8.431, 1.539, 10.122], [8.962, 6.721, 6.772], [2.236, 8.185, 12.648], [8.94, 5.704, 8.052], [10.147, 10.12, 5.737], [1.012, 8.23, 13.78], [7.987, 1.631, 8.568], [7.657, 6.452, 5.802], [0.04, 3.918, 9.209], [5.44, 9.821, 7.699], [5.764, 9.775, 6.092], [8.961, 4.293, 8.848], [3.483, 10.454, 12.385], [6.602, 8.665, 11.563], [0.939, 1.319, 9.495], [3.611, 1.467, 6.173], [2.461, 5.691, 5.66], [5.624, 5.826, 11.716], [8.666, 0.412, 7.771], [8.885, 1.858, 11.62], [1.766, 6.825, 7.907], [0.933, 10.176, 9.41], [6.324, 6.992, 7.846], [8.332, 4.492, 10.3], [2.664, 4.772, 11.364], [6.371, 1.542, 8.64], [6.106, 6.777, 6.24], [9.067, 0.409, 12.374], [8.414, 3.063, 7.918], [5.112, 5.533, 5.837], [2.225, 9.49, 10.17], [1.471, 6.856, 6.298], [6.247, 8.558, 9.988], [10.122, 9.515, 10.166], [4.819, 0.511, 5.496], [1.732, 5.003, 12.648], [8.879, 8.308, 7.177], [4.185, 5.072, 11.981], [3.632, 4.993, 7.884], [3.628, 3.132, 5.851], [1.168, 9.562, 14.698], [10.343, 2.627, 11.513], [9.655, 9.469, 11.765], [5.825, 7.378, 12.279], [1.202, 9.896, 6.243], [1.726, 8.403, 5.763], [7.558, 4.006, 13.456], [1.096, 9.805, 7.847], [4.09, 7.516, 8.927], [7.354, 10.024, 5.764], [7.954, 2.651, 12.64], [2.238, 3.342, 10.67], [0.784, 2.794, 10.154], [10.402, 6.494, 6.03], [3.442, 9.433, 24.021], [8.699, 9.428, 24.033], [4.589, 0.68, 24.455], [2.088, 9.459, 20.362], [1.062, 4.185, 20.705], [-0.337, 2.428, 22.636], [3.19, 3.697, 15.401], [4.914, 5.932, 22.636], [4.585, 4.182, 24.45], [1.023, 7.662, 20.817], [3.438, 5.929, 24.02], [7.445, 2.428, 22.45], [5.086, 0.859, 18.838], [0.78, 0.68, 22.918], [6.318, 4.194, 20.799], [-0.243, 7.572, 18.788], [1.102, 6.001, 18.788], [7.734, 5.909, 20.267], [-0.334, 9.429, 22.638], [7.44, 5.931, 22.449], [1.099, 0.714, 20.856], [8.931, 2.72, 18.595], [3.574, 4.088, 20.651], [0.775, 7.678, 22.914], [4.998, 4.187, 19.258], [2.355, 2.363, 20.316], [6.327, 5.823, 18.796], [2.149, 0.684, 24.394], [2.151, 2.979, 16.937], [9.842, 7.674, 24.448], [2.38, 5.964, 20.293], [4.584, 7.68, 24.452], [3.813, 5.792, 18.803], [8.669, 0.511, 19.995], [7.403, 0.68, 24.412], [5.048, 7.447, 18.931], [3.439, 2.429, 24.023], [9.06, 5.783, 18.667], [2.188, 5.926, 22.431], [1.09, 2.411, 18.798], [0.776, 4.178, 22.916], [2.194, 9.44, 22.433], [0.502, 4.093, 16.969], [4.92, 9.432, 22.641], [7.755, 2.434, 20.238], [6.244, 2.509, 18.824], [2.145, 4.181, 24.389], [8.697, 2.425, 24.033], [-0.34, 5.927, 22.633], [6.245, 7.636, 20.752], [7.4, 7.68, 24.406], [6.03, 4.18, 22.932], [9.842, 4.176, 24.45], [6.204, 0.703, 20.762], [2.192, 2.427, 22.432], [3.439, 0.503, 19.892], [2.146, 7.682, 24.384], [1.653, 1.254, 16.288], [7.459, 9.475, 20.386], [8.712, 7.894, 20.097], [8.694, 5.926, 24.032], [3.477, 7.946, 20.072], [7.399, 4.179, 24.406], [7.449, 9.437, 22.45], [-0.215, 4.177, 19.005], [9.846, 0.677, 24.453], [4.714, 0.333, 16.984], [6.034, 0.681, 22.935], [1.086, 9.259, 18.657], [4.919, 2.43, 22.642], [6.029, 7.681, 22.933], [6.191, 9.456, 18.754], [6.709, 4.966, 12.466], [9.696, 5.636, 11.714], [4.623, 7.993, 17.07], [0.888, 10.348, 12.14], [6.685, 3.648, 14.75], [3.685, 2.696, 18.461], [-0.488, 0.786, 18.026], [6.188, 9.306, 16.342], [5.01, 2.234, 14.602], [2.511, 9.466, 16.636], [9.632, 7.98, 17.066], [3.076, 5.734, 14.32], [0.649, 1.134, 14.029], [10.145, 8.317, 12.892], [8.831, 4.181, 20.618], [9.692, 5.851, 15.835]]}, "run_times": ["melt and quench of 2 cells with the learned potential PET-MAD, 64 runs (160 atoms): 2,044 to 4,398 s each on 4 vCPUs (AMD EPYC, Intel Xeon).", "r²SCAN relaxation, 128 runs (160 atoms): 132 to 1,260 s each on 16 vCPUs (AMD EPYC, Intel Xeon).", "HSE06 single point, 4 runs (160 atoms): 402 to 963 s each on 16 vCPUs (AMD EPYC, Intel Xeon)."]}